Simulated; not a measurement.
{"formula": "Y2Pt4ZnAl3", "space_group": "P-4m2", "property": "orbital make-up of the electronic states", "method": {"name": "r²SCAN, with Löwdin's projections of the states", "program": "our DFT code", "known_error": "In our tests on 61 crystals, our DFT code and VASP agreed within 0.05 eV on a centre and 1 point on a share nine times in ten, but another choice of orbitals often changes a share by 10 to 60% of itself, and typically moves a centre by 0.1 eV, or by 0.3 for an early metal's d and 0.7 for a metal's p."}, "notes": ["Our DFT code projects the states on free atoms' orbitals, made orthogonal by Löwdin's method, and our own script averages over energy, so counts and shares are approximate.", "A shell's centre is the mean energy of the middle 80% of its filled states, over all its element's atoms, and its marks are the means around their 10% and 90% points. Its count includes its share of the bonds, so a formally empty shell has one too.", "In our tests against measurement (in arXiv:1505.05245 and arXiv:2007.11150), r²SCAN put the d states of Zn and Cd 1.6 to 3.2 eV too high.", "Energies are from the Fermi level, and states are counted down to −12 eV, or −17 for Y 4d, Zn 3d and Al 3p. A shell may have gaps between its marks, so its centre is a mean and needn't be a level. Weight in a distant band can pull a mark far out, and the centre too.", "Densities of states are of both spins, and are converged to about 5%, except beside narrow peaks and in dips. Those at the Fermi level are averaged over about 0.1 eV, so beside a steep edge they take in its tail.", "The rest of the states lies in shells that aren't named, such as most elements' outer s, or in no orbital, as between the atoms. Most metals' empty p shells aren't projected on, so their neighbours' counts and shares take in part of that weight.", "The d shell of Y is wide enough to take in part of the neighbours' states, so its weight in the filled states and at the Fermi level can be too high.", "These states are calculated without spin–orbit coupling, which would split Pt 5d."], "values": {"filled_shells": {"Y 4d": {"electrons_per_atom": 2.0, "centre_eV": -2.79, "lower_mark_eV": -6.5, "upper_mark_eV": -0.3}, "Pt 5d": {"electrons_per_atom": 9.1, "centre_eV": -3.99, "lower_mark_eV": -5.8, "upper_mark_eV": -2.5}, "Zn 3d": {"electrons_per_atom": 9.9, "centre_eV": -7.45, "lower_mark_eV": -7.6, "upper_mark_eV": -6.6}, "Al 3p": {"electrons_per_atom": 2.3, "centre_eV": -3.58, "lower_mark_eV": -6.9, "upper_mark_eV": -0.5}}, "states_at_the_fermi_level_per_eV_per_atom": 0.47, "mean_states_per_eV_per_atom_in_ranges_from_the_fermi_level": {"−1.5 to 0 eV": 0.39, "−0.3 to 0 eV": 0.46, "0 to 0.3 eV": 0.53, "0 to 1.5 eV": 0.49}, "shares_at_the_fermi_level_percent": {"Y 4d": 34, "Al 3p": 29, "Pt 5d": 17, "the rest": 20}, "states_at_the_fermi_level_per_eV_per_atom_of_its_element": {"Y 4d": 0.79, "Pt 5d": 0.2, "Zn 3d": 0.014, "Al 3p": 0.46}}, "structure": {"cell": {"a": 4.099, "c": 10.788}, "sites": [["Y", "2g", 0, 0.5, 0.2544], ["Pt", "1a", 0, 0, 0], ["Pt", "1b", 0.5, 0.5, 0], ["Pt", "2g", 0, 0.5, 0.6428], ["Zn", "1c", 0.5, 0.5, 0.5], ["Al", "1d", 0, 0, 0.5], ["Al", "2g", 0, 0.5, 0.8695]], "relaxed_in": "r²SCAN", "starting_structure": "a calculated one from the Alexandria database"}, "ground_state": {"method": "r²SCAN", "program": "our DFT code", "energy_above_hull_meV_per_atom": 23, "magnetic_order": "none"}, "notes_on_the_results": {"notes": ["Within 1.5 eV of the Fermi level the density of states, per eV and atom and averaged over about 0.1 eV, is highest (0.66) at +0.35 eV. It stays above half of that from −1.28 to +1.38 eV. Within 1.5 eV of the Fermi level it is lowest (0.26) at the lower end of that range."]}, "run_times": {"this_property": ["Our DFT code, r²SCAN single point with density of states (10 atoms, 324 k-points, 1,536-point k-mesh for the density of states): 27 s on 16 vCPUs (AMD EPYC)."]}}